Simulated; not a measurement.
{"formula": "Ni2Fe3Ti(PO4)6", "space_group": "R3", "property": "plasma frequency and Fermi velocity", "method": {"name": "r²SCAN+U (U = 2.4 eV on Ni, 2.5 eV on Fe and 1.4 eV on Ti)", "program": "The DFT code and BoltzTraP2 26.3.1", "known_error": "In our tests on 28 metals, its plasma frequencies missed the measured ones by 13% in the median and were mostly too high, most of all in the magnets Fe and FeSn, at 1.7 and 2.6 times the measured."}, "notes": ["BoltzTraP2 interpolated the bands from 226 irreducible k-points. The sums over the Fermi surface are at 300 K, without spin–orbit coupling. The plasma frequency is Drude's, unscreened. All electrons are taken to have one mean free path λ, which isn't calculated. Correlations that make electrons heavier are left out.", "These figures depend on the U, and this method can leave a real Mott insulator metallic.", "These are the figures of the magnetic order that is given, and can change much with that order.", "The remaining notes are on the crystal's structure and ground state.", "r²SCAN+U can choose the wrong magnetic order, or give one to a crystal that really has none."], "caution": "The crystal's structure or ground state is in some doubt; see the notes after the results.", "structure": {"cell": {"a": 8.542, "c": 20.381}, "sites": [["Ni", "3a", 0, 0, -0.0001], ["Ni", "3a", 0, 0, 0.5002], ["Fe", "3a", 0, 0, 0.1434], ["Fe", "3a", 0, 0, 0.6435], ["Fe", "3a", 0, 0, 0.8562], ["Ti", "3a", 0, 0, 0.3555], ["P", "9b", 0, 0.7035, 0.2487], ["P", "9b", 0.0006, 0.2962, 0.7496], ["O", "9b", 0.0054, 0.2003, 0.8113], ["O", "9b", 0.014, 0.179, 0.4235], ["O", "9b", 0.013, 0.8176, 0.3092], ["O", "9b", 0.0192, 0.8353, 0.9269], ["O", "9b", 0.139, 0.4668, 0.3545], ["O", "9b", 0.1412, 0.6768, 0.8539], ["O", "9b", 0.1675, 0.4868, 0.7406], ["O", "9b", 0.168, 0.6827, 0.2404]], "relaxed_in": "r²SCAN+U (U = 2.4 eV on Ni, 2.5 eV on Fe and 1.4 eV on Ti)", "starting_structure": "a calculated one from the Materials Project"}, "values": {"plasma_frequency_eV": 0.73, "rms_fermi_velocity_1e5_m_per_s": 0.94, "resistivity_times_mean_free_path_1e-16_ohm_m2": 92.5, "lowest_plasma_frequency_eV": 0.52, "highest_plasma_frequency_eV": 0.81, "resistivity_times_mean_free_path_along_best_axis_1e-16_ohm_m2": 76.6, "resistivity_times_mean_free_path_along_worst_axis_1e-16_ohm_m2": 158, "spin_polarisation_of_current_percent": 31}, "ground_state": {"method": "r²SCAN+U", "program": "dft", "energy_above_hull_meV_per_atom": 40, "magnetic_order": "ferromagnetic", "kind_of_order_is_decided_in_this_method": false}, "notes_on_the_results": {"notes": ["The plasma frequency is 0.81 eV in the ab plane and 0.52 along c, with a root mean square of 0.73.", "The resistivity times λ is 76.6 × 10⁻¹⁶ Ω m² in the ab plane and 158 along c, with a harmonic mean of 92.5.", "The mean plasma frequency is 0.59 eV for the majority spin and 0.43 eV for the minority spin, which add in squares. In these sums the two spins have 0.21 and 0.06 states per eV and atom, with root-mean-square velocities of 0.88 and 1.13 × 10⁵ m/s. With one relaxation time, the current's spin polarisation is 31%, in favour of the majority spin.", "The remaining notes are on the crystal's structure and ground state.", "The magnetic order is undecided, since the lowest states are too close to rank with confidence.", "The ground state's Fermi level lies about 0.1 eV below a gap of about 2.6 eV, with 1 hole between them for every 36 atoms. A functional without exact exchange, or a high symmetry, can spread out a carrier that the real crystal traps.", "The crystal comes out as a metal with its U, which suits insulators: a U favours moments, and an order of charges or orbitals that would open a gap can be missed."]}, "run_times": {"this_property": ["r²SCAN+U single point with band energies, 7 runs (36 atoms, 6×6×6 k-mesh, spin-polarised): from 88 s (bands at 40 k-points) to 3.8 min (bands at 160 k-points) on 16 vCPUs (AMD EPYC), summing to 21 min.", "BoltzTraP2, band interpolation and Boltzmann transport, 3 runs (36 atoms, 13 bands): from 5 s (40 irreducible k-points) to 6 s (226 irreducible k-points) on 4 vCPUs (AMD EPYC), summing to 16 s.", "Together these used 5.6 vCPU-hours."]}}